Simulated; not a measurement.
{"formula": "Y5Sn3", "space_group": "P6_3/mcm", "property": "surface energy and work function", "of": {"face": "(0 0 0 1)", "termination": "half a plane of Y, with Y3Sn3 at 1.65 Å beneath it as cut"}, "method": {"name": "r²SCAN on a slab", "program": "dft", "known_error": "In our r²SCAN tests on four faces of Fe and Ni, work functions were 0.25 to 1.0 eV too low, and Fe's mean surface energy matched measurement; other magnets' are untested."}, "notes": ["The slab was started in the crystal's magnetic order, and no other was tried at the face.", "The surface stress is rough: in our test on one face of a metal, it went from 0.8 to 1.9 N/m with the mesh and the thickness.", "The cut leaves half of one plane on each side, and a face that ends in a whole plane can have very different values.", "The cut breaks 20.2 Y–Y (3.30 to 3.94 Å) and 17.3 Y–Sn (3.21 to 3.57 Å) bonds per nm², for the two new faces together.", "The slab is bare and stoichiometric. A learned potential (PET-OMat) chose its cut and starting positions, from which r²SCAN relaxed it. A reconstruction may have been missed, and no other thickness was tried.", "The values leave out spin–orbit coupling."], "caution": "The crystal's structure or ground state is in some doubt; see the notes after the results.", "structure": {"cell": {"a": 8.956, "c": 6.595}, "sites": [["Y", "4d", "1/3", "2/3", 0], ["Y", "6g", 0.24, 0, 0.25], ["Sn", "6g", 0.6059, 0, 0.25]], "relaxed_in": "r²SCAN", "starting_structure": "a measured one from the Crystallography Open Database", "slab": {"atoms": 32, "thickness_A": 13.2, "surface_cell": {"a": 8.96, "b": 8.96, "gamma": 120.0}}}, "values": {"surface_energy_J_per_m2": 1.04, "work_function_eV": 2.64, "tensile_surface_stress_averaged_over_directions_N_per_m": 0.5, "outer_atoms_move_out_from_slab_middle_A": {"Y": -0.11}}, "ground_state": {"method": "r²SCAN", "program": "dft", "energy_above_hull_meV_per_atom": 0, "magnetic_order": "ferromagnetic", "kind_of_order_is_decided_in_this_method": false}, "notes_on_the_results": {"notes": ["Another cut of this face gives 1.07 J/m², as the mean of its two sides.", "The remaining notes are on the crystal's structure and ground state.", "The magnetic order is undecided, since the lowest states are too close to rank with confidence. DFT often gives a metal weak moments that the real one lacks, so this one's may not be real."]}, "run_times": {"this_property": ["The learned potential PET-OMat, first guess at the structure, which DFT may not use (16 atoms): 9 s on 4 vCPUs (AMD EPYC).", "The learned potential PET-OMat, screening and relaxations of candidate slabs, 3 runs (at most 96 atoms): from 49 s (1 face) to 2.5 min (12 faces) on 16 vCPUs (AMD EPYC), summing to 4.3 min.", "r²SCAN relaxation in a fixed cell, 6 runs (spin-polarised, cell with vacuum): from 61 s (32 atoms, 25 k-points, 5 steps) to 10 min (48 atoms, 20 k-points, 5 steps) on 16 vCPUs, summing to 30 min.", "r²SCAN single point, 12 runs (spin-polarised): from 54 s (16 atoms, 490 k-points) to 7.3 min (48 atoms, 35 k-points, cell with vacuum) on 16 vCPUs (AMD EPYC), summing to 35 min.", "Together these used 18 vCPU-hours.", "These runs were for 6 cuts of its faces together."]}}